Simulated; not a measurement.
{"formula": "InAl3P4", "space_group": "P-43m", "property": "phonon spectrum", "method": {"name": "harmonic phonons by finite displacements in r²SCAN", "program": "The DFT code for the forces and phonopy 4.13 for the interpolation, with our own scripts for the force constants and sums", "known_error": "In our tests of r²SCAN on insulators without moments, the highest optical frequency at Γ, without any longitudinal shift, was typically 1.3% from the measured one (91 crystals) and the entropy at 298 K 1.2% (62), with nine in ten within about 6 and 4%, but one soft polar mode was 30% too low."}, "notes": ["The force constants are from frozen waves at 10 distinct wavevectors, on a superlattice that is at least 22 Å across.", "The LO–TO splitting is from Born charges and ε∞ found by perturbation theory with r²SCAN.", "The optical frequencies at Γ are without the shift of the longitudinal modes.", "The sums over the modes are given whether or not the crystal survives to each temperature, and leave out anharmonicity and thermal expansion.", "An instability between the calculated wavevectors could be missed, as could a weak one to a uniform strain.", "The Debye temperature is that of a Debye spectrum with the same mean frequency, and can lie far from the usual one, which rests on the sound waves.", "The dispersion's lines are in the reciprocal axes of the conventional cell, and run from Γ up to the wave that doubles the primitive cell. A point with * is interpolated, which is least sure for the lowest branches, and can make a real mode imaginary. At ζ = 0 the longitudinal modes have their shift for that direction.", "The remaining notes are on the crystal's structure and ground state.", "The gap in r²SCAN is typically 20 to 30% too narrow, by our tests."], "structure": {"cell": {"a": 5.58}, "sites": [["In", "1a", 0, 0, 0], ["Al", "3c", 0, 0.5, 0.5], ["P", "4e", 0.261, 0.261, 0.261]], "relaxed_in": "r²SCAN", "starting_structure": "an ordered model of a disordered alloy, made by putting other elements into a structure from the Materials Project or the Crystallography Open Database and relaxing it with the learned potential PET-OMat"}, "values": {"has_imaginary_modes": false, "highest_frequency_cm-1": 474, "optical_frequencies_at_gamma_cm-1": [102, 102, 102, 158, 158, 158, 310, 310, 310, 351, 351, 351, 393, 393, 393, 404, 404, 404, 426, 426, 426], "highest_longitudinal_frequency_at_gamma_cm-1": 474, "frequencies_at_zone_boundary_cm-1": {"R": [70, 70, 70, 107, 107, 113, 113, 113, 281, 281, 281, 338, 354, 354, 354, 394, 394, 394, 401, 411, 411, 411, 424, 424], "X": [80, 80, 106, 120, 120, 184, 185, 185, 200, 217, 294, 294, 319, 324, 365, 376, 376, 399, 399, 411, 416, 416, 452, 461], "M": [84, 84, 105, 125, 127, 176, 176, 183, 241, 241, 249, 271, 330, 330, 364, 382, 397, 397, 403, 405, 420, 427, 427, 442]}, "dispersion_cm-1": {"(ζ, 0, 0)": {"ζ = 0": [0, 0, 0, 102, 102, 103, 157, 157, 157, 310, 310, 315, 351, 351, 351, 393, 393, 393, 404, 404, 405, 426, 426, 474], "ζ = 1/8*": [32, 32, 47, 106, 106, 108, 160, 160, 162, 307, 308, 308, 343, 346, 354, 392, 392, 397, 401, 401, 414, 424, 424, 474], "ζ = 1/4": [58, 58, 84, 113, 113, 128, 169, 169, 171, 283, 304, 304, 330, 336, 360, 387, 387, 398, 398, 404, 421, 421, 429, 471], "ζ = 3/8*": [75, 75, 101, 118, 118, 165, 179, 179, 180, 250, 297, 297, 322, 327, 364, 380, 380, 399, 399, 409, 417, 417, 444, 466], "ζ = 1/2": [80, 80, 106, 120, 120, 184, 185, 185, 200, 217, 294, 294, 319, 324, 365, 376, 376, 399, 399, 411, 416, 416, 452, 461]}, "(ζ, ζ, 0)": {"ζ = 0": [0, 0, 0, 102, 102, 103, 157, 157, 157, 310, 310, 315, 351, 351, 351, 393, 393, 393, 404, 404, 405, 426, 426, 474], "ζ = 1/8*": [33, 46, 68, 105, 110, 117, 158, 162, 170, 301, 304, 307, 338, 341, 356, 392, 392, 395, 401, 409, 413, 423, 425, 470], "ζ = 1/4": [60, 78, 98, 113, 130, 158, 159, 171, 193, 268, 281, 298, 330, 330, 362, 380, 393, 399, 399, 413, 416, 423, 427, 460], "ζ = 3/8*": [78, 90, 102, 122, 144, 156, 175, 189, 216, 244, 261, 282, 329, 330, 364, 377, 395, 397, 404, 408, 414, 429, 430, 447], "ζ = 1/2": [84, 84, 105, 125, 127, 176, 176, 183, 241, 241, 249, 271, 330, 330, 364, 382, 397, 397, 403, 405, 420, 427, 427, 442]}, "(ζ, ζ, ζ)": {"ζ = 0": [0, 0, 0, 102, 102, 103, 157, 157, 157, 310, 310, 315, 351, 351, 351, 393, 393, 393, 404, 404, 405, 426, 426, 474], "ζ = 1/8*": [43, 43, 84, 107, 107, 130, 155, 171, 171, 298, 298, 303, 337, 337, 357, 393, 393, 394, 400, 412, 412, 424, 424, 468], "ζ = 1/4": [67, 67, 107, 112, 112, 145, 184, 184, 205, 267, 267, 291, 333, 333, 360, 392, 392, 394, 398, 415, 415, 427, 427, 450], "ζ = 3/8*": [73, 73, 90, 112, 112, 126, 144, 144, 263, 272, 272, 309, 343, 343, 356, 393, 393, 395, 406, 414, 414, 421, 427, 427], "ζ = 1/2": [70, 70, 70, 107, 107, 113, 113, 113, 281, 281, 281, 338, 354, 354, 354, 394, 394, 394, 401, 411, 411, 411, 424, 424]}}, "density_of_states": {"bin_width_cm-1": 25, "percent_of_modes": [0, 0, 3, 7, 9, 5, 6, 5, 1, 2, 5, 5, 2, 8, 4, 13, 15, 7, 2]}, "mean_frequency_cm-1": 281, "mean_frequency_by_element_cm-1": {"In": 128, "Al": 304, "P": 302}, "debye_temperature_of_the_mean_frequency_K": 539, "widest_gap_cm-1": 11, "branch_groups": [{"branches": 15, "range_cm-1": [0, 365], "kinetic_energy_percent": {"P": 52, "Al": 28, "In": 20}}, {"branches": 9, "range_cm-1": [376, 474], "kinetic_energy_percent": {"Al": 53, "P": 47}}], "zero_point_energy_meV_per_atom": 52.3, "vibrational_free_energy_meV_per_atom": {"50 K": 52, "100 K": 50, "200 K": 39, "298 K": 19, "600 K": -80, "1000 K": -269}, "vibrational_entropy_J_per_K_mol_atoms": {"50 K": 1.7, "100 K": 6.0, "200 K": 15.3, "298 K": 23.1, "600 K": 38.9, "1000 K": 51.3}, "isochoric_heat_capacity_J_per_K_mol_atoms": {"50 K": 3.7, "100 K": 9.3, "200 K": 17.5, "298 K": 21.0, "600 K": 23.8, "1000 K": 24.5}, "isochoric_specific_heat_at_298_K_J_per_g_K": 0.526, "mean_on_site_force_constant_N_per_m": {"In": 162, "Al": 171, "P": 190}, "rms_displacement_along_one_axis_at_298_K_Å": {"In": 0.089, "Al": 0.086, "P": 0.082}, "rms_displacement_along_one_axis_at_0_K_Å": {"In": 0.039, "Al": 0.052, "P": 0.048}}, "ground_state": {"method": "r²SCAN", "program": "dft", "energy_above_hull_meV_per_atom": 12, "magnetic_order": "none"}, "notes_on_the_results": {"notes": ["The zone's boundary is listed only where a wave doubles the cell. The softest mode there has 75% of its kinetic energy on In and 20% on P. In moves furthest."]}, "run_times": {"this_property": ["r²SCAN single point, 5 runs (8 atoms, 128 k-points): 6 to 10 s each on 4 vCPUs (AMD EPYC), summing to 43 s.", "r²SCAN single point, 44 runs: from 5 s (16 atoms, 64 k-points) to 17 s (32 atoms, 32 k-points) on 16 vCPUs (AMD EPYC), summing to 9.0 min.", "r²SCAN DFPT permittivity and Born charges with their ground state (8 atoms, 5×5×5 k-mesh, 5×5×5 k-mesh for the density and further k-points of its own for the field's response): 13 s on 4 vCPUs (AMD EPYC).", "phonopy, phonon spectrum and thermal properties from given force constants (8 atoms): 3 s on 4 vCPUs (AMD EPYC).", "phonopy, phonon density of states from given force constants (8 atoms): 3 s on 4 vCPUs (AMD EPYC).", "phonopy, phonon dispersion from given force constants (8 atoms): 3 s on 4 vCPUs (AMD EPYC).", "Together these used 2.5 vCPU-hours."]}}